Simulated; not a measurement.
{"material": "amorphous Si₆₆Zr₁₉La₁₅ oxynitride with 16% N", "nominal_atomic_percent": {"La": 5.39, "N": 10.25, "O": 53.81, "Si": 23.72, "Zr": 6.83}, "how_its_cells_were_made": "The learned potential PET-MAD-S 1.6 cooled 6 melts of about 101 atoms (starting temperature 3800 to 4200 K) at 83 to 92 K/ps, with its pressure corrected to DFT's, to 45% of their starting temperature, and then to 300 K in a few ps. VASP, in r²SCAN+rVV10 without spin, then relaxed each glass's atoms and volume at 0 K. Springs kept the hot anions from pairing. So fast a quench leaves more disorder than a real glass has, and the composition may really crystallise or unmix.", "cell": "Number 5 of 6. One cell's values scatter about the glass's.", "atoms_in_the_cell": {"La": 6, "N": 10, "O": 54, "Si": 24, "Zr": 6}, "structure": {"method": "A learned potential's quench, last relaxed in r²SCAN+rVV10 by our DFT code.", "cubic_cell_side_angstrom": 10.924, "positions_angstrom": {"La": [[9.94, 9.87, 3.4], [3.56, 3.05, 10.58], [6.48, 8.68, 2.05], [7.32, 4.76, 6.37], [9.89, 7.6, 6.37], [7.49, 4.87, 10.4]], "N": [[2.87, 3.56, 5.62], [3.65, 10.68, 4.46], [10.39, 7.4, 3.59], [5.09, 8.06, 3.94], [8.04, 5.64, 2.45], [9.89, 3.51, 2.24], [10.6, 1.01, 1.64], [2.86, 5.67, 10.68], [7.86, 8.1, 3.9], [1.15, 2.41, 3.65]], "O": [[10.47, 1.23, 10.01], [5.27, 4.68, 10.82], [8.48, 2.92, 10.54], [7.51, 8.14, 10.31], [6.47, 6.85, 6.05], [9.98, 5.14, 10.53], [10.54, 1.2, 7.38], [8.53, 9.36, 8.21], [2.86, 0.91, 0.94], [1.19, 7.4, 6.34], [0.19, 3.43, 6.0], [3.05, 10.06, 9.7], [4.94, 6.73, 1.49], [5.95, 9.02, 8.26], [0.33, 5.89, 8.2], [8.29, 2.22, 6.43], [7.87, 10.73, 2.25], [1.02, 10.05, 0.26], [0.84, 6.05, 1.74], [6.98, 1.27, 4.11], [5.53, 2.94, 5.93], [4.1, 2.35, 3.56], [2.23, 7.75, 8.73], [9.98, 3.35, 8.48], [7.35, 2.8, 2.06], [1.65, 3.04, 8.07], [2.33, 7.12, 3.6], [6.92, 9.42, 5.92], [8.6, 5.88, 8.35], [5.13, 7.19, 9.93], [2.77, 5.49, 7.46], [8.13, 3.6, 4.33], [3.18, 9.49, 7.03], [5.09, 4.73, 4.33], [0.83, 9.92, 8.09], [9.49, 9.84, 10.86], [5.64, 9.78, 10.76], [9.58, 1.43, 4.13], [0.93, 5.09, 4.25], [5.07, 1.35, 9.79], [7.55, 0.58, 10.14], [10.02, 7.66, 9.53], [3.07, 4.81, 2.27], [4.11, 3.45, 8.24], [1.41, 3.67, 0.55], [1.63, 0.43, 6.02], [4.03, 0.93, 6.96], [6.98, 0.48, 7.65], [7.0, 3.22, 8.47], [3.42, 9.37, 1.44], [8.92, 5.94, 5.14], [10.28, 9.93, 5.83], [1.41, 10.19, 3.18], [5.81, 0.91, 1.38]], "Si": [[2.86, 3.88, 7.31], [2.62, 10.31, 0.35], [7.09, 9.82, 7.45], [8.22, 2.04, 4.86], [8.93, 8.82, 9.75], [10.55, 2.11, 2.92], [8.34, 4.0, 2.73], [0.33, 10.78, 6.78], [0.81, 6.42, 3.33], [4.41, 3.31, 4.81], [2.34, 9.33, 8.41], [0.14, 2.78, 7.46], [6.07, 0.49, 10.72], [5.98, 8.53, 9.77], [6.5, 8.05, 5.0], [3.2, 10.83, 6.06], [1.31, 3.63, 4.82], [10.0, 6.03, 9.19], [10.63, 0.09, 0.24], [7.05, 1.22, 2.44], [8.79, 6.65, 3.63], [1.98, 5.14, 1.06], [1.69, 6.66, 7.66], [4.42, 6.09, 0.04]], "Zr": [[4.22, 6.12, 3.3], [2.59, 1.08, 3.07], [3.07, 9.05, 3.43], [8.52, 1.84, 8.73], [5.48, 1.96, 7.72], [10.37, 3.07, 0.22]]}}, "density": {"method": "The volume that VASP's r²SCAN+rVV10 gave after the learned potential's quench.", "known_error": "It was 4% from the measured density (root mean square) in 45 oxide glasses and dense films.", "g_per_cm3": 3.9}, "thermal_conductivity": {"method": "Calculated by the harmonic theory of Allen and Feldman, in r²SCAN+rVV10 without spin, by our plane-wave PAW DFT code. That relaxed the cell's atoms again at its volume, to 0.003 eV/Å, and found its force constants by perturbation theory, at 500 eV and Γ. They were interpolated to 4×4×4 wavevectors, with the long-ranged forces of the Born charges. A mode's diffusivity sums its couplings to the others by the heat flux, and we gave that sum's delta function a Gaussian's standard deviation of 1.4 meV, which is four spacings of the lower half of the modes. The modes have Bose–Einstein statistics, and the structure is frozen at every temperature. Anharmonicity, the long free paths of sound waves, any electrons' heat and a film's interfaces are left out.", "known_error": "It usually reads low, and it failed its check on films. For about 55 bulk oxide glasses at room temperature, it gave a median 0.8 of the measured value, and 0.65 to 1.1 for eight in ten. About a quarter of those were measured as diffusivities, which we multiplied by our own heat capacities. For 19 oxide and nitride films the median was 0.8 too, but that range was 0.5 to 1.6, and it predicted the changes between one laboratory's films no better than assuming none. In–Zn and In–Ga–Zn oxides read 0.45 to 0.75, and no oxide of Hf or Zr could be checked. Other temperatures are nearly unchecked, and the cold values can be much lower still, as Si₃N₄'s was at 100 K.", "cautions": ["Some of these results are doubtful; see the notes after them."], "at_300_k_w_per_m_k": 0.755, "along_x_y_and_z_at_300_k_w_per_m_k": [0.689, 0.824, 0.753], "by_temperature_w_per_m_k": {"100 K": 0.37, "150 K": 0.515, "200 K": 0.62, "250 K": 0.697, "300 K": 0.755, "400 K": 0.834, "500 K": 0.883, "600 K": 0.915}, "notes_on_the_results": {"cautions": ["In this cell, some interpolated modes away from Γ are imaginary, and are left out."]}}, "dielectric_response": {"method": "Perturbation theory in r²SCAN+rVV10 by our DFT code, on a shifted 2×2×2 mesh, with the ions' part from the harmonic modes at Γ. One soft mode can dominate that part in a cell.", "known_error": "These weren't themselves checked against measurements. In 356 oxide cells both constants were a median 2% above those of a method in VASP, whose static constant erred by about 25% against measured oxides. That one was 1.6 to 1.8 times too high for five of nine films with much La or Zr, and only 0.4 to 0.6 of the four highest measured constants, those of Nb₂O₅, SrTa₂O₆, LaLuO₃ and a bismuth borate.", "electronic_dielectric_constant": 3.36, "static_dielectric_constant": 16.1, "mean_born_charges_e": {"La": 4.0, "N": -2.41, "O": -2.0, "Si": 3.35, "Zr": 4.63}}, "run_times": ["r²SCAN+rVV10 relaxation, perturbation theory with a field and Allen–Feldman sums in our DFT code (100 atoms): 507 s on 16 vCPUs (AMD EPYC)."]}